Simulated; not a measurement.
{"formula": "Cs2CdSn3Se8", "space_group": "P2_12_12_1", "property": "an insulator's band gap by Slater's half-occupation idea, a semilocal stand-in for GW", "method": {"name": "the DFT-1/2 method, starting from the crystal as relaxed in r²SCAN+rVV10", "program": "VASP 6.6.1; Quantum ESPRESSO 7.5 for the free atoms' tabulated potentials", "run_in": "PBEsol-1/2", "in_general": "Ferreira, Marques and Teles's method (2008) adds to PBEsol the change in an atom's potential on losing half an electron, cut off to give the widest gap. It is self-consistent, without spin–orbit coupling. Against Tran and Blaha's measured gaps (2017), ours average 0.3 eV too wide for 32 semiconductors (at worst 1.0), and too narrow for five wide-gap oxides (0.5), seven wide-gap halides (1.0), and copper(I) oxide and halides (0.9). Quantum ESPRESSO's atomic code gives that change in the potential, and VASP the levels. Our own scripts trim the change, add it to the PAW data, choose the shells and radii, and find the band edges.", "caveats": ["Its base functional and its rule for d shells were kept here partly because the alternatives overshot measured gaps further, and this crystal may have been among those compared."]}, "caution": "Some of these results are doubtful; see the notes after them.", "values": {"band_gap_in_PBEsol-1/2_in_eV": 1.87, "excess_of_the_least_direct_gap_over_the_band_gap_in_PBEsol-1/2_in_eV": 0.02}, "structure": {"cell": {"a": 7.962, "b": 12.67, "c": 18.559}, "sites": [["Cs", "4a", 0.2442, 0.1844, 0.1565], ["Cs", "4a", 0.249, 0.8787, 0.0499], ["Cd", "4a", 0.0169, 0.9978, 0.3461], ["Sn", "4a", 0.0077, 0.479, 0.6535], ["Sn", "4a", 0.2341, 0.4258, 0.9847], ["Sn", "4a", 0.2393, 0.4433, 0.3231], ["Se", "4a", 0.0088, 0.1163, 0.9499], ["Se", "4a", 0.0151, 0.107, 0.7376], ["Se", "4a", 0.0253, 0.8751, 0.2298], ["Se", "4a", 0.0337, 0.8682, 0.4587], ["Se", "4a", 0.2358, 0.6323, 0.1588], ["Se", "4a", 0.2352, 0.6239, 0.9542], ["Se", "4a", 0.2411, 0.8596, 0.8506], ["Se", "4a", 0.2411, 0.6418, 0.3546]], "relaxed_in": "r²SCAN+rVV10", "starting_structure": "a measured one from the Crystallography Open Database"}, "notes_on_the_results": {"notes": ["Band gap in PBEsol-1/2, by VASP, on the structure that r²SCAN+rVV10 gave: 1.87 eV, indirect, from a point near k = (0.33, 0.11, 0) to Γ. At their nearest, the two edges' k-points lie 0.27 Å⁻¹ apart. The least direct gap is 1.89 eV, at Γ. Here k is in the reciprocal axes of the conventional cell.", "In plain PBEsol, the valence top's projection on the atoms' orbitals is 87% Se p. Half an electron was taken from Se 4p.", "The radius was scanned on a coarser k-mesh, where plain PBEsol gives a gap of 1.11 eV. With Se 4p's potential cut off at 1.66, 1.94 and 2.27 Å, the gap is 1.70, 1.88 and 1.81 eV, so 2.01 Å was taken, at the peak of a curve through those.", "With the correction, the projection is 87% Se p at the valence top, and 42% Se p, 38% Sn s and 12% Se s at the conduction bottom. Both edges have much Se p in them. The correction lowers all of a shell's orbitals alike, so the method is unreliable for such a gap.", "Band gap in r²SCAN+rVV10 itself, by our DFT code in the ground state: 1.53 eV, direct, at Γ."], "on_the_method": {"caveats": ["With the correction, the projection is 87% Se p at the valence top, and 42% Se p, 38% Sn s and 12% Se s at the conduction bottom. Both edges have much Se p in them. The correction lowers all of a shell's orbitals alike, so the method is unreliable for such a gap."]}}, "run_times": {"this_calculation": ["VASP, PBEsol-1/2 ground state and band-edge search, with the coarser runs that choose the correction (56 atoms, 6 k-points): 2.6 h on 60 vCPUs (AMD EPYC)."]}}